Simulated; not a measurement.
{"formula": "ZnS", "space_group": "P6_3mc", "property": "large polarons", "method": {"name": "r²SCAN, by Fröhlich's model and Feynman's solution of it, from the band masses, the Born charges and the vibrations at Γ", "program": "dft", "known_error": "In our tests on six simple semiconductors and halides, the electrons' coupling lay within 20% of the value that follows from measurements in five (listed by Devreese, arXiv:cond-mat/0004497) and was half of it in CuCl (whose measured phonon we took from memory), and holes, edges of d or f bands and compounds of Pb, Bi or Po weren't tested."}, "notes": ["Masses are in electron masses, at the polar phonons' energy from each band edge, and α is the Fröhlich coupling. The model leaves out short-range forces, which can trap a carrier whatever its α.", "The remaining notes are on the crystal's structure and ground state.", "The gap in r²SCAN is typically 20 to 30% too narrow, by our tests."], "caution": "Some of these results are doubtful; see the notes after them.", "values": {"electron_frohlich_coupling": 0.548, "electron_polaron_binding_meV": 23, "electron_polaron_mass_m_e": 0.24, "hole_frohlich_coupling": null, "hole_polaron_binding_meV": null, "hole_polaron_mass_m_e": null, "mean_longitudinal_polar_phonon_meV": 42}, "structure": {"cell": {"a": 3.811, "c": 62.244}, "sites": [["Zn", "2a", 0, 0, 0], ["Zn", "2a", 0, 0, 0.15], ["Zn", "2a", 0, 0, 0.2999], ["Zn", "2b", "1/3", "2/3", 0.05], ["Zn", "2b", "1/3", "2/3", 0.1999], ["Zn", "2b", "1/3", "2/3", 0.3499], ["Zn", "2b", "1/3", "2/3", 0.45], ["Zn", "2b", "1/3", "2/3", 0.6], ["Zn", "2b", "1/3", "2/3", 0.7499], ["Zn", "2b", "1/3", "2/3", 0.9], ["S", "2a", 0, 0, 0.0375], ["S", "2a", 0, 0, 0.1874], ["S", "2a", 0, 0, 0.3374], ["S", "2b", "1/3", "2/3", 0.0875], ["S", "2b", "1/3", "2/3", 0.2374], ["S", "2b", "1/3", "2/3", 0.3874], ["S", "2b", "1/3", "2/3", 0.4875], ["S", "2b", "1/3", "2/3", 0.6375], ["S", "2b", "1/3", "2/3", 0.7874], ["S", "2b", "1/3", "2/3", 0.9375]], "relaxed_in": "r²SCAN", "starting_structure": "a calculated one from the Materials Project"}, "ground_state": {"method": "r²SCAN", "program": "dft", "energy_above_hull_meV_per_atom": 0, "magnetic_order": "none"}, "notes_on_the_results": {"notes": ["ε∞ is 5.43 and ε₀ is 8.52, and 1/ε∞ − 1/ε₀, as a mean over directions, is 0.0668. The longitudinal polar modes that screen most lie at about 42 meV.", "Electrons, at Γ: the conductivity mass is 0.22, and α uses ⟨√m⟩² = 0.21. Summed over the polar modes, α is 0.55, and with a mean phonon of 42 meV the length √(ħ/2mω) is 20.7 Å. The polaron is bound by 23.4 meV, and its mass is 0.24.", "Holes, at Γ: by our interpolation, one of their bands is flat, or curves the other way, in some direction, so no mass is given, and the model isn't applied.", "Each band within 0.12 eV of an edge is calculated out to 0.4 Å⁻¹ from it, and interpolated smoothly between the calculated directions. The conductivity mass is from the carriers' mean squared speed in those bands, by Boltzmann's weights. Their kT is set to two fifths of the phonons' energy, so that a parabolic band's current would be carried at that energy.", "For the coupling and the range of masses, a band is taken as a parabola in each direction, which understates α and the polaron's mass where it flattens further out. Where it doesn't reach the phonons' energy, the parabola is fitted where it comes nearest to that, and is rough. In the coupling, a split-off band counts by its Boltzmann factor at 300 K, or is left out if it's over 0.04 eV away and flat in some direction. A polaron's mass is the conductivity mass times the factor that Feynman's whole solution gives for the ellipsoid that best fits its band.", "The lowest vibration at Γ, at 14 cm⁻¹, is too near zero to tell whether the crystal would distort."]}, "run_times": {"this_property": ["r²SCAN DFPT Γ-point phonons, permittivity and Born charges with their ground state (40 atoms, 49 k-points, further k-points of its own for the field's response): 12 min on 16 vCPUs (AMD EPYC).", "r²SCAN single point with band energies, 3 runs (40 atoms, 36 k-points): from 45 s (bands at 42 k-points) to 5.8 min (bands at 148 k-points) on 16 vCPUs, summing to 12 min.", "Together these used 6.3 vCPU-hours."]}}